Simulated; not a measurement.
{"formula": "RbLaSe2", "space_group": "P6_3/mmc", "property": "electric field gradients and quadrupole couplings", "method": {"name": "r²SCAN+rVV10", "program": "dft", "known_error": "In our tests on 74 crystals, 83 quadrupole couplings of various elements lay typically 10% from the measured ones, and within 25% four times in five, though small ones can be far off."}, "notes": ["The gradients are for atoms at rest. Vzz is the tensor's principal value of largest size. A coupling is the size of eQVzz/h, for the isotope's tabulated quadrupole moment Q (Stone, IAEA, INDC(NDS)-0833, 2021).", "The remaining notes are on the crystal's structure and ground state.", "The gap in r²SCAN+rVV10 is typically 20 to 30% too narrow, by our tests."], "structure": {"cell": {"a": 4.43, "c": 15.832}, "sites": [["Rb", "2c", "1/3", "2/3", 0.25], ["La", "2a", 0, 0, 0], ["Se", "4f", "1/3", "2/3", 0.6023]], "relaxed_in": "r²SCAN+rVV10", "starting_structure": "a calculated one from the Alexandria database"}, "values": {"sites": {"Rb": {"Vzz_1e21_V_per_m2": -4.32, "asymmetry": 0.0, "isotope": "87Rb", "quadrupole_coupling_size_MHz": 14.0, "highest_NQR_line_MHz": 6.98}, "La": {"Vzz_1e21_V_per_m2": 4.19, "asymmetry": 0.0, "Vzz_axis": "along c", "isotope": "139La", "quadrupole_coupling_size_MHz": 20.9, "highest_NQR_line_MHz": 4.47}, "Se": {"Vzz_1e21_V_per_m2": 0.43, "asymmetry": 0.0}}}, "ground_state": {"method": "r²SCAN+rVV10", "program": "dft", "energy_above_hull_meV_per_atom": 0, "magnetic_order": "none"}, "run_times": {"this_property": ["r²SCAN+rVV10 single point with electric field gradients (8 atoms, 243 k-points): 14 s on 4 vCPUs (Intel Xeon)."]}}